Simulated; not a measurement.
{"formula": "ScO2", "space_group": "C2/m", "property": "point defect", "of": {"defect": "O vacancy", "site": ["O", "4i", 0.4012, 0, 0.5452]}, "method": {"name": "DD-RSH-CAM supercell at one k-point, with the atoms held where r²SCAN left them after a search in PBEsol, and corrected for its size", "program": "VASP 6.6.1, with our DFT code for the band gap and the permittivities, and pydefect 0.10.1 for the correction", "known_error": "Seven anion vacancies' levels were 0.2 eV from measured ones on average."}, "notes": ["Charges from +2 to −2 were calculated, in a supercell of 96 atoms whose images lie 10.7 Å apart. There, at one mean-value k-point, away from Γ, VASP relaxed nine defect structures with PBEsol, and then, with r²SCAN, the best at each charge that the defect held. A relaxation stops, often at its first step in the second functional, once it is predicted to gain under 4 meV more in the first or 8 meV in the second, and that gain is counted. One that runs out of steps may have up to 50 meV left. The size correction (after Kumagai and Oba) uses a static permittivity of 12.0 to 13.6 by axis. Of two sites it is on the one that is lowest at a charge of 0, by 0.01 eV in PBEsol. Its other charges were started only there, and on another site its levels may differ.", "In our tests on nine oxides of Zn, Cd or main-group metals, DD-RSH-CAM's gap was always wider than the measured one, by 0.7 eV on average. So this gap may be too wide, and levels may lie nearer one edge or both than is given.", "The remaining notes are on the crystal's structure and ground state.", "The gap in r²SCAN is typically 20 to 30% too narrow, by our tests."], "caution": "Some of these results are doubtful; see the notes after them.", "structure": {"cell": {"a": 6.569, "b": 3.368, "c": 5.746, "beta": 95.8}, "sites": [["Sc", "4i", 0.1784, 0, 0.2254], ["O", "4i", 0.1426, 0, 0.8536], ["O", "4i", 0.4012, 0, 0.5452]], "relaxed_in": "r²SCAN", "starting_structure": "a calculated one from the Open Quantum Materials Database"}, "values": {"host_band_gap_eV": 6.71, "stable_charges": null, "transition_levels": [{"charges": "0/-2", "above_valence_band_eV": null, "below_conduction_band_eV": null}]}, "ground_state": {"method": "r²SCAN", "program": "our DFT code", "energy_above_hull_meV_per_atom": 77, "magnetic_order": "none"}, "notes_on_the_results": {"notes": ["VASP then ran DD-RSH-CAM on three of the defect's structures and on the perfect cell, with the atoms held. Those are the states that were stable in r²SCAN or might become so, and the hybrid hasn't tested any other charge. The valence-band top is the perfect cell's highest level, moved by r²SCAN's step from its k-point to the true top, and the gap of 6.7 eV is DD-RSH-CAM's by our DFT code. DD-RSH-CAM's share of exact exchange falls from 100% at short range to 22% at long range, which is the inverse of the crystal's electronic permittivity, and is half way between at 0.3 Å.", "The study in r²SCAN has these doubts. At a charge of −2, but for the move of the conduction-band bottom to HSE06's, electrons are bound hardly more deeply than in the perfect crystal, if at all, and may lie on the host. So that charge isn't counted. A separate search, for the crystal's doping limits, found this defect lower, with a formation energy at the valence-band top of 0.25 eV at a charge of +2, 9.64 eV at −3 and 12.31 eV at −4, though perhaps on another site. So a stable charge or a level may be missing or wrong here. Whether a charge more negative than 0 is stable isn't known, since that turns on an energy that this method can't give. The hybrid ran only on its structures, so a level beside a charge of −2 isn't settled here either.", "As the Fermi level rises through the gap, the defect's charge seems to go from 0 to −2. (0/−2) isn't settled, and came out 3.77 eV above the valence-band top and 2.94 eV below the conduction-band bottom. It takes more than one electron at once (negative U), and there the charge −1 lies 0.12 eV higher. No positive state was found to be stable in the gap.", "Counting from the valence-band top, the study from r²SCAN's energies, in HSE06's gap of 5.3 eV, has (0/−2) at 2.79 eV. That puts (0/−2) 2.53 eV below HSE06's conduction-band bottom. Not all of that study's levels are settled.", "At a charge of 0, its nearest O (at first 1.45 Å away) moves about 0.25 Å inwards. At a charge of −2, its nearest O (at first 1.45 Å away) moves about 0.2 Å inwards.", "At a charge of −2, DD-RSH-CAM leaves a force of 1.3 eV/Å, net of any in the perfect cell, on an atom, so that state might gain up to some tenths of an eV by relaxing."]}, "run_times": {"this_property": ["Our DFT code, r²SCAN DFPT permittivity and Born charges with their ground state (6 atoms, 160 k-points, further k-points of its own for the field's response): 22 s on 4 vCPUs (AMD EPYC 7R43).", "Our DFT code, RPA@r²SCAN dielectric matrix at one q-point with its ground state (6 atoms, 9 k-points, 568 empty bands, 150 eV screening cutoff): 6 s on 4 vCPUs (AMD EPYC).", "Our DFT code, DD-RSH-CAM single point (6 atoms, 100 k-points): 10 s on 16 vCPUs (AMD EPYC).", "Our DFT code, DD-RSH-CAM's screened stand-in single point with band energies (6 atoms, 100 k-points, bands at 8 k-points): 42 s on 16 vCPUs (AMD EPYC).", "Our DFT code, r²SCAN single point (6 atoms, 160 k-points): 4 s on 4 vCPUs (Intel Xeon 6975P-C).", "Our DFT code, HSE06 single point with band energies (6 atoms, 100 k-points, bands at 8 k-points): 19 s on 16 vCPUs (AMD EPYC).", "Our DFT code, r²SCAN single point with band energies (6 atoms, 300 k-points, bands at 4 k-points): 3 s on 4 vCPUs (AMD EPYC 9R45).", "Our DFT code, r²SCAN DFPT Γ-point phonons, permittivity and Born charges with their ground state (6 atoms, 160 k-points, further k-points of its own for the field's response): 13 s on 4 vCPUs (Intel Xeon 6975P-C).", "pydefect, finite-size charge corrections, 11 runs: 2 to 4 s each on 4 vCPUs, summing to 30 s.", "Its runs, timed or not, include those on the perfect crystal, and the semilocal search for the defect's structures."]}}